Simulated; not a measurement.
{"formula": "LiTaO3", "space_group": "R3c", "property": "point defect", "of": {"defect": "Mo on Li's site"}, "method": {"name": "HSE06 supercell at one k-point, with the atoms relaxed from where r²SCAN left them after a search in PBEsol, and corrected for its size, with r²SCAN's changes of energy in a larger supercell of 190 atoms", "program": "VASP 6.6.1, with our DFT code for the band gap and the permittivities, and pydefect 0.10.1 for the correction", "known_error": "Twelve levels of V to Ni in five semiconductors, none an oxide or halide, lay 0.2 eV too near the valence band on average and up to 0.75; those tests had no larger supercell, no relaxation in the hybrid and no 4d or 5d guest. This method failed a later check on impurities of many sorts, though it would have passed without the cases in Ge. It missed 11 of 52 measured levels, and we allowed at most a fifth. With each missed one put at a band edge, it was off by 17% of the gap on average, and a guess of mid-gap by 24%. That leaves out 54 more, which it hadn't settled or hadn't been run for. Of the 33 in hosts other than Ge it missed 2, and was off by 9%, against that guess's 24%."}, "notes": ["Charges from +5 to −1 were calculated, in a supercell of 80 atoms whose images lie 10.3 Å apart. There, at one mean-value k-point, away from Γ, VASP relaxed 40 defect structures with PBEsol, and then, with r²SCAN, the best at each charge that the defect held. A relaxation stops, often at its first step in the second functional, once it is predicted to gain under 4 meV more in the first or 8 meV in the second, and that gain is counted. One that runs out of steps may have up to 50 meV left. The size correction (after Kumagai and Oba) uses a static permittivity of 33 to 39 by axis.", "Each charge's spin was chosen at a k-point that splits degenerate levels, and in PBEsol unless another came close there, so a higher one may be the true one. Only the nearest neighbours are listed, so longer bonds may be left out.", "In such a compound of Ta, HSE06's gap may be too wide as well as too narrow, and the levels' depths err with it.", "The remaining notes are on the crystal's structure and ground state.", "In a wide-gap oxide of Ti, V, Nb, Ta, Mo or W, the gap in r²SCAN is typically 0 to 15% below the measured edge of absorption, by our tests.", "With spin–orbit coupling a gap in r²SCAN is usually too narrow, so it needn't be nearer the real one than the gap without."], "caution": "Some of these results are doubtful; see the notes after them.", "values": {"host_band_gap_eV": 5.41, "stable_charges": [5, 4, 3, 2, 1, -1], "further_charges_may_be_stable": true, "transition_levels": [{"charges": "+5/+4", "above_valence_band_eV": 2.31, "below_conduction_band_eV": 3.1}, {"charges": "+4/+3", "above_valence_band_eV": 2.7, "below_conduction_band_eV": 2.71}, {"charges": "+3/+2", "above_valence_band_eV": 3.07, "below_conduction_band_eV": 2.34}, {"charges": "+2/+1", "above_valence_band_eV": 4.28, "below_conduction_band_eV": 1.13}, {"charges": "+1/-1", "above_valence_band_eV": 4.5, "below_conduction_band_eV": 0.9}], "capture_of_a_carrier": {"charge_before": 4, "captures": "electron", "zero_phonon_line_eV": 2.71, "relaxation_energy_eV": 1.15, "mean_phonon_energy_meV": 79, "huang_rhys_factor": 14.6, "classical_barrier_to_nonradiative_capture_eV": 0.52, "emission_peak_if_radiative_eV": 1.55, "emission_width_at_300_K_eV": 0.75}}, "structure": {"cell": {"a": 5.136, "c": 13.8}, "sites": [["Li", "6a", 0, 0, 0], ["Ta", "6a", 0, 0, 0.2168], ["O", "18b", 0.0471, 0.3437, 0.2856]], "relaxed_in": "r²SCAN", "starting_structure": "a measured one from the Crystallography Open Database"}, "ground_state": {"method": "r²SCAN", "program": "our DFT code", "energy_above_hull_meV_per_atom": 0, "magnetic_order": "none"}, "notes_on_the_results": {"notes": ["VASP then relaxed the perfect cell and seven of the defect's structures in HSE06, on the same lattice. The perfect cell's atoms moved by up to 0.02 Å, which gained 0.08 eV, and the defect's structures were given the same moves beforehand. The valence-band top is the perfect cell's highest level, moved by r²SCAN's step from its k-point to the true top. The gap of 5.41 eV is HSE06's by our DFT code on r²SCAN's structure, plus the 0.02 eV by which relaxing widened it at the cell's k-point. These values leave out spin–orbit coupling, which narrows the ground state's gap by 0.13 eV.", "With r²SCAN, VASP also relaxed the states that are stable or nearly so in a larger supercell, of 190 atoms whose images lie 13.7 Å apart, and corrected them likewise. That changed their energies by +0.11 eV at +5, +0.04 eV at +4, +0.01 eV at +3, −0.01 eV at +2, −0.01 eV at +1, +0.01 eV at 0 and 0.00 eV at −1. HSE06 wasn't run in that cell, and its energies at those charges are given the same changes.", "As the Fermi level rises through the gap, the defect's charge goes from +5 to +4, then +3, then +2, then +1, then −1. (+5/+4) lies 2.31 eV above the valence-band top and 3.10 eV below the conduction-band bottom. (+4/+3) lies 2.70 eV above the valence-band top and 2.71 eV below the conduction-band bottom. (+3/+2) lies 3.07 eV above the valence-band top and 2.34 eV below the conduction-band bottom. (+2/+1) lies 4.28 eV above the valence-band top and 1.13 eV below the conduction-band bottom. (+1/−1) lies 4.50 eV above the valence-band top and 0.90 eV below the conduction-band bottom. It takes more than one electron at once, but there the charge 0 lies 0.06 eV higher, so near that a negative U isn't shown.", "Counting from the valence-band top, the study from r²SCAN's energies, in HSE06's gap of 5.39 eV on r²SCAN's structure, has (+5/+4) at 2.54 eV; (+4/+3) at 2.80 eV; (+3/+2) at 3.13 eV; (+2/+1) at 4.20 eV; (+1/−1) at 4.41 eV.", "At a charge of +3, with two unpaired electrons and 91% of the atoms' spin on one Mo, it has 6 O at 1.93 to 2.10 Å, where Li had 6 O at 2.05 to 2.28 Å. At a charge of +2, with three unpaired electrons and 90% of the atoms' spin on one Mo, it has 6 O at 2.10 Å, where Li had 6 O at 2.05 to 2.28 Å. At a charge of +4, with one unpaired electron and 83% of the atoms' spin on one Mo, it has 6 O at 1.80 to 2.09 Å, where Li had 6 O at 2.05 to 2.28 Å. At a charge of +1, with two unpaired electrons and 86% of the atoms' spin on one Mo, it has 6 O at 2.13 Å, where Li had 6 O at 2.05 to 2.28 Å, and lies 0.4 Å off the site. At a charge of +5, it has 6 O at 1.81 to 2.04 Å, where Li had 6 O at 2.05 to 2.28 Å.", "The defect's own relaxation in HSE06 gained 0.08 eV at +5, 0.06 eV at +4, 0.04 eV at +3, 0.03 eV at +2, 0.03 eV at +1, 0.02 eV at 0 and 0.02 eV at −1.", "At a charge of +4 the defect can capture an electron from the conduction-band bottom, which frees 2.71 eV. The atoms then move, by 2.3 amu^½ Å in mass-weighted distance, and give 1.15 eV to phonons, so the emission peaks at 1.55 eV. Of that relaxation, 0.35 eV is the correction for the cell's size, mostly for the ions' polarisation beyond it. The motion and its forces are only those within the cell. By the forces that set off that motion, the phonons' mean energy is 79 meV, and so the Huang–Rhys factor is 15. That makes the band 0.71 eV wide at half its height in the cold, and 0.75 eV at 300 K. The two states' parabolas cross 0.52 eV up, which is the classical barrier to capture without light. Any error in HSE06's gap passes into these energies. Stiff modes rule the phonons' mean energy, so the Huang–Rhys factor is a lower bound. This isn't the light of a transition within Mo's own d or f shells, which wasn't calculated. In our one test, HSE06 put the emission of C in GaN 0.6 eV too low.", "Where Mo has a partly filled d or f shell, its levels are less sure, since its starting structures and spins come from semilocal functionals, and a hybrid too can misplace such a shell. At a charge of +5 the correction for the cell's size is 2.2 eV. It takes the charge as a point, and hasn't been tested here at so high a charge, so what rests on that state is less sure than usual.", "The functionals r²SCAN, HSE06 and DD-RSH-CAM agree that this defect can turn positive (a donor level) or negative (an acceptor level), and that it is stable at a charge of +5, +4, +3, +2, +1 and −1. A level counts here however deep it is, and needn't dope the crystal. Further charges may be stable in r²SCAN and HSE06. Of the levels that can be compared, (+5/+4) differs most: r²SCAN, HSE06 and DD-RSH-CAM put it 47%, 43% and 41% of the way up their gaps, and differ by 6% of the gap. These results aren't independent: each hybrid starts from r²SCAN's structures and spins and tries no other charge, and r²SCAN takes HSE06's band edges.", "The remaining notes are on the crystal's structure and ground state.", "Learned potentials relaxed some other structures of this formula and put them higher, and DFT didn't calculate them, so one may still be lower."]}, "run_times": {"this_property": ["Our DFT code, r²SCAN single point (10 atoms, 108 k-points): 4 s on 4 vCPUs (Intel Xeon 6975P-C).", "Our DFT code, HSE06 single point with band energies (10 atoms, 4×4×4 k-mesh, bands at 3 k-points): 14 s on 16 vCPUs (Intel Xeon).", "Our DFT code, r²SCAN single point with band energies (10 atoms, 6×6×6 k-mesh, bands at 4 k-points): 6 s on 4 vCPUs (AMD EPYC 9R45).", "Our DFT code, r²SCAN DFPT Γ-point phonons, permittivity and Born charges with their ground state (10 atoms, 108 k-points, further k-points of its own for the field's response): 42 s on 4 vCPUs (Intel Xeon Platinum 8259CL).", "pydefect, finite-size charge corrections, 57 runs: 1 to 3 s each on 4 vCPUs (AMD EPYC), summing to 1.9 min.", "Its runs, timed or not, include those on the perfect crystal, and the semilocal search for the defect's structures."]}}